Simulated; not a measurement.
{"formula": "C4H16Cl6N2Sn", "space_group": "Pnnm", "property": "refractive index and optical absorption", "method": {"name": "r²SCAN+rVV10 by independent particles, moved to HSE06's gap, without excitons, local fields, phonons or spin–orbit coupling", "program": "dft", "known_error": "In our tests on three crystals of molecules or rare-gas atoms the refractive index was 6 to 9% too high, partly because their relaxed cells are denser than the measured ones."}, "notes": ["The onsets rest on HSE06's gap, which is too narrow in such crystals, and leave out excitons, which lower a real edge and so take back much of that error, or reverse it. In our two tests, that gap lay 0.3 and 0.4 eV above the measured edge of absorption.", "The remaining notes are on the crystal's structure and ground state.", "In a crystal of molecules, the gap in r²SCAN+rVV10 was typically 35 to 45% narrower than by G₀W₀ in our tests."], "structure": {"cell": {"a": 7.215, "b": 14.183, "c": 7.103}, "sites": [["N", "4g", 0.3192, 0.3658, 0], ["H", "4g", 0.0551, 0.4281, 0], ["H", "4g", 0.4374, 0.7148, 0], ["H", "8h", 0.0726, 0.3195, 0.1255], ["H", "8h", 0.1396, 0.9045, 0.3852], ["H", "8h", 0.1285, 0.7345, 0.3751], ["Sn", "2a", 0, 0, 0], ["C", "4g", 0.1144, 0.3578, 0], ["C", "4g", 0.4141, 0.2731, 0], ["Cl", "4g", 0.1791, 0.8534, 0], ["Cl", "8h", 0.2013, 0.0637, 0.2467]], "relaxed_in": "r²SCAN+rVV10", "starting_structure": "a calculated one from the Materials Project"}, "values": {"refractive_index_at_long_wavelengths": 1.65, "electronic_permittivity": 2.73, "refractive_index_at_589_nm": 1.67, "refractive_index_at_589_nm_by_polarisation": {"along a": 1.67, "along b": 1.68, "along c": 1.68}, "birefringence_at_long_wavelengths": 0.011, "birefringence_at_589_nm": 0.011, "abbe_number": 41, "onset_of_direct_absorption_at_1_per_μm_eV": 4.72, "onset_above_band_gap_eV": 0.45, "onset_of_direct_absorption_at_10_per_μm_eV": 5.19, "direct_absorption_at_589_nm_per_μm": 0, "efficiency_of_an_ideal_solar_cell_0.5_μm_thick_by_direct_absorption_percent": 0.0}, "ground_state": {"method": "r²SCAN+rVV10", "program": "dft", "energy_above_hull_meV_per_atom": 66, "magnetic_order": "none"}, "notes_on_the_results": {"notes": ["Every transition is moved up by 0.89 eV, which makes the least direct gap 4.28 eV, as in HSE06. That is also its band gap.", "The transition across r²SCAN+rVV10's least direct gap, at Γ, is forbidden or nearly so: its Kane energy 2|p|²/m is under 0.01 eV. The first transition at that point whose mean Kane energy is 1 eV or more lies 2.69 eV higher.", "Direct absorption that is under 1 per μm, but can still matter in a thick piece, begins at the least direct gap of 4.28 eV.", "Some polarisation reaches 1 per μm at 4.70 eV, and at 4.91 eV all of them do, a spread of 0.21 eV. By axis, it is first reached at 4.88 eV along a, 4.91 eV along b and 4.70 eV along c.", "Up to 11 eV, the mean ε₂, smoothed by 0.1 eV, has peaks of 0.92 at 5.3 eV, 3.6 at 7.5 eV, 3.4 at 9.3 eV and 3.3 at 10.5 eV."]}, "run_times": {"this_property": ["HSE06 single point with band energies (58 atoms, 8 k-points, bands at 4 k-points): 27 s on 32 vCPUs (Intel Xeon).", "r²SCAN+rVV10 single point with independent-particle optics (58 atoms, 24 k-points, 259 bands, k·p interpolation between the k-points): 89 s on 16 vCPUs (Intel Xeon).", "r²SCAN+rVV10 single point with independent-particle optics (58 atoms, 24 k-points, 1 k-point for the optics, 87 empty bands): 24 s on 16 vCPUs (Intel Xeon).", "Together these used 45 vCPU-minutes."]}}